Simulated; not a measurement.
{"formula": "PtZn2Ga", "space_group": "P6_3/mmc", "property": "plasma frequency and Fermi velocity", "method": {"name": "r²SCAN", "program": "The DFT code and BoltzTraP2 26.3.1", "known_error": "In our tests on 28 metals, its plasma frequencies missed the measured ones by 13% in the median and were mostly too high, most of all in the magnets Fe and FeSn, at 1.7 and 2.6 times the measured."}, "notes": ["BoltzTraP2 interpolated the bands from 150 irreducible k-points. The sums over the Fermi surface are at 300 K, without spin–orbit coupling. The plasma frequency is Drude's, unscreened. All electrons are taken to have one mean free path λ, which isn't calculated. Correlations that make electrons heavier are left out."], "values": {"plasma_frequency_eV": 6.03, "rms_fermi_velocity_1e5_m_per_s": 10.3, "resistivity_times_mean_free_path_1e-16_ohm_m2": 14.5, "lowest_plasma_frequency_eV": 4.11, "highest_plasma_frequency_eV": 6.79, "resistivity_times_mean_free_path_along_best_axis_1e-16_ohm_m2": 11.8, "resistivity_times_mean_free_path_along_worst_axis_1e-16_ohm_m2": 26.3}, "structure": {"cell": {"a": 4.242, "c": 8.019}, "sites": [["Pt", "2c", "1/3", "2/3", 0.25], ["Zn", "4f", "1/3", "2/3", 0.5755], ["Ga", "2b", 0, 0, 0.25]], "relaxed_in": "r²SCAN", "starting_structure": "a calculated one from the Alexandria database"}, "ground_state": {"method": "r²SCAN", "program": "dft", "energy_above_hull_meV_per_atom": 2, "magnetic_order": "none"}, "notes_on_the_results": {"notes": ["The plasma frequency is 6.79 eV in the ab plane and 4.11 along c, with a root mean square of 6.03. On their own k-mesh, these sums have 0.21 states per eV and atom at the Fermi level.", "The resistivity times λ is 11.8 × 10⁻¹⁶ Ω m² in the ab plane and 26.3 along c, with a harmonic mean of 14.5."]}, "run_times": {"this_property": ["r²SCAN single point with band energies, 2 runs (8 atoms, 405 k-points): 18 s (bands at 64 k-points) and 25 s (bands at 150 k-points) on 4 vCPUs (AMD EPYC).", "r²SCAN single point with band energies (8 atoms, 405 k-points, bands at 320 k-points): 11 s on 16 vCPUs (AMD EPYC).", "BoltzTraP2, band interpolation and Boltzmann transport, 2 runs (8 atoms): 11 s (5 bands, 64 irreducible k-points) and 20 s (6 bands, 150 irreducible k-points) on 4 vCPUs (Intel Xeon).", "Together these used 7.9 vCPU-minutes."]}}